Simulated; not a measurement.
{"formula": "MoTe4Br", "space_group": "P-1", "property": "orbital make-up of the electronic states", "method": {"name": "r²SCAN+rVV10, with Löwdin's projections of the states", "program": "our DFT code", "known_error": "In our tests on 61 crystals, our DFT code and VASP agreed within 0.05 eV on a centre and 1 point on a share nine times in ten, but another choice of orbitals often changes a share by 10 to 60% of itself, and typically moves a centre by 0.1 eV, or by 0.3 for an early metal's d and 0.7 for a metal's p."}, "notes": ["Our DFT code projects the states on free atoms' orbitals, made orthogonal by Löwdin's method, and our own script averages over energy, so counts and shares are approximate.", "A shell's centre is the mean energy of the middle 80% of its filled states, over all its element's atoms, and its marks are the means around their 10% and 90% points. Its count includes its share of the bonds, so a formally empty shell has one too.", "Energies are from the valence-band top, and states are counted down to −17 eV. A shell may have gaps between its marks, so its centre is a mean and needn't be a level. Weight in a distant band can pull a mark far out, and the centre too.", "The shares of the highest filled and the lowest empty state are means over any states that are degenerate with them. Those within 0.3 eV can differ, since a flatter band nearby can outweigh that state.", "The rest of the states lies in shells that aren't named, such as most elements' outer s, or in no orbital, as between the atoms. Most metals' empty p shells aren't projected on, so their neighbours' counts and shares take in part of that weight.", "These states are calculated without spin–orbit coupling, which would split Br 4p and Te 5p.", "The remaining notes are on the crystal's structure and ground state.", "Without spin–orbit coupling, a narrow gap in r²SCAN+rVV10 of a compound of Sb, Te, Hg or Tl can be too wide as well as too narrow."], "structure": {"cell": {"a": 6.848, "b": 7.882, "c": 7.962, "alpha": 112.76, "beta": 102.87, "gamma": 101.44}, "sites": [["Mo", "2i", 0.2177, 0.5001, 0.4985], ["Te", "2i", 0.0354, 0.3851, 0.7283], ["Te", "2i", 0.1214, 0.8311, 0.6748], ["Te", "2i", 0.3895, 0.3578, 0.1906], ["Te", "2i", 0.4611, 0.2625, 0.5646], ["Br", "2i", 0.2561, 0.901, 0.083]], "relaxed_in": "r²SCAN+rVV10", "starting_structure": "a calculated one from the Materials Project"}, "values": {"filled_shells": {"Mo 4d": {"electrons_per_atom": 5.4, "centre_eV": -2.34, "lower_mark_eV": null, "upper_mark_eV": -0.6}, "Te 5s": {"electrons_per_atom": 1.9, "centre_eV": -11.11, "lower_mark_eV": -13.1, "upper_mark_eV": -6.4}, "Te 5p": {"electrons_per_atom": 3.9, "centre_eV": -2.98, "lower_mark_eV": -5.8, "upper_mark_eV": -0.8}, "Br 4p": {"electrons_per_atom": 5.5, "centre_eV": -2.24, "lower_mark_eV": -4.3, "upper_mark_eV": -1.1}}, "shares_within_0.3_eV_of_the_valence_band_top_percent": {"Te 5p": 58, "Mo 4d": 32, "Br 4p": 8, "Te 5s": 1, "the rest": 2}, "shares_within_0.3_eV_of_the_conduction_band_bottom_percent": {"Te 5p": 72, "Mo 4d": 18, "Br 4p": 5, "Te 5s": 1, "the rest": 4}, "shares_of_the_highest_filled_state_percent": {"Te 5p": 53, "Mo 4d": 38, "Br 4p": 6, "Te 5s": 1, "the rest": 1}, "shares_of_the_lowest_empty_state_percent": {"Te 5p": 77, "Mo 4d": 16, "Br 4p": 2, "the rest": 4}}, "ground_state": {"method": "r²SCAN+rVV10", "program": "our DFT code", "energy_above_hull_meV_per_atom": 0, "magnetic_order": "none"}, "notes_on_the_results": {"notes": ["Part of Mo 4d lies far down, among the s bands, which pull its lower mark down to −6.5 eV, so that isn't given as a value."]}, "run_times": {"this_property": ["Our DFT code, r²SCAN+rVV10 single point with density of states (12 atoms, 5×5×5 k-mesh, 576-point k-mesh for the density of states): 60 s on 16 vCPUs (AMD EPYC)."]}}